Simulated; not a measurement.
{"formula": "C12H9CdN3O4", "space_group": "P-1", "property": "effective masses", "method": {"name": "r²SCAN+rVV10 without spin–orbit coupling or phonons, as the bare bands' conductivity masses, averaged over each edge's carriers at 300 K", "program": "The DFT code and BoltzTraP2 26.3.1"}, "notes": ["A carrier's mass is the harmonic mean over directions.", "The distance to the next band is the least at one k-point, among the states within 0.1 eV of the edge.", "A density-of-states mass gives the effective density of states at 300 K, and can lie under the conductivity mass where a band isn't parabolic.", "Values are capped at 50 mₑ. A heavier mass is only rough, and the interpolation's noise can make it far too light.", "Coordinates of k are in the reciprocal axes of the conventional cell.", "The remaining notes are on the crystal's structure and ground state.", "The gap in r²SCAN+rVV10 is typically 20 to 30% too narrow, by our tests."], "caution": "Some of these results are doubtful; see the notes after them.", "values": {"electron_mass_mₑ": 4.5, "electron_masses_by_direction_mₑ": {"at 3° from c": 1.9, "at 7° from [110]": 7.8, "at 4° from [1−10]": "over 50"}, "electron_density_of_states_mass_mₑ": 6.4, "effective_density_of_conduction_states_at_300_K_per_cm3": 4e+20, "conduction_bottom_at": "zone-boundary point k = (0.5, 0.5, 0)", "distance_to_the_next_conduction_band_eV": 0.1, "hole_mass_mₑ": 18, "hole_masses_by_direction_mₑ": {"at 12° from b": 14, "at 17° from [10−1]": 15, "at 4° from [101]": 42}, "hole_density_of_states_mass_mₑ": 13, "effective_density_of_valence_states_at_300_K_per_cm3": 1.1e+21, "valence_top_at": "near k = (0.29, 0.36, −0.08)", "distance_to_the_next_valence_band_eV": 0.01}, "structure": {"cell": {"a": 7.527, "b": 8.634, "c": 8.75, "alpha": 83.94, "beta": 87.59, "gamma": 89.52}, "sites": [["Cd", "2i", 0.2378, 0.1236, 0.4294], ["C", "2i", 0.0076, 0.9966, 0.7522], ["C", "2i", 0.1198, 0.3825, 0.8351], ["C", "2i", 0.1302, 0.0902, 0.8436], ["C", "2i", 0.1615, 0.5047, 0.7245], ["C", "2i", 0.2248, 0.4318, 0.5962], ["C", "2i", 0.2748, 0.4935, 0.4387], ["C", "2i", 0.3002, 0.6514, 0.3941], ["C", "2i", 0.3031, 1.0037, 0.8785], ["C", "2i", 0.3371, 0.6991, 0.2397], ["C", "2i", 0.327, 0.4329, 0.1898], ["C", "2i", 0.3509, 0.5886, 0.1352], ["C", "2i", 0.4139, 0.956, 0.7412], ["O", "2i", 0.0231, 0.1411, 0.1954], ["O", "2i", 0.0593, 0.935, 0.3669], ["O", "2i", 0.3425, 0.939, 0.6171], ["O", "2i", 0.4242, 0.0704, 0.2331], ["N", "2i", 0.1588, 0.2486, 0.7731], ["N", "2i", 0.2238, 0.2771, 0.6291], ["N", "2i", 0.2889, 0.3868, 0.3372], ["H", "2i", 0.0652, 0.3783, 0.9515], ["H", "2i", 0.0617, 0.105, 0.954], ["H", "2i", 0.1419, 0.6276, 0.7338], ["H", "2i", 0.2899, 0.7352, 0.4779], ["H", "2i", 0.2677, 0.8953, 0.9493], ["H", "2i", 0.3531, 0.8222, 0.2031], ["H", "2i", 0.3356, 0.3407, 0.1146], ["H", "2i", 0.3836, 0.0696, 0.9495], ["H", "2i", 0.3773, 0.6212, 0.0134]], "relaxed_in": "r²SCAN+rVV10", "starting_structure": "a measured one from the Crystallography Open Database"}, "ground_state": {"method": "r²SCAN+rVV10", "program": "dft", "energy_above_hull_meV_per_atom": 202, "magnetic_order": "none"}, "notes_on_the_results": {"notes": ["Electrons, whose edge lies at the zone-boundary point k = (0.5, 0.5, 0): 1.90 mₑ at 3° from c, 7.75 at 7° from [110] and 66 at 4° from [1−10], with a harmonic mean of 4.47. Their density-of-states mass, with all bands and valleys, is 6.37 mₑ. At the edge's own wavevector, the next band lies 0.29 eV higher. Among the states within 0.1 eV of the edge, that vertical distance falls to about 0.10 eV.", "The valence band comes within 0.02 eV of its top at the zone-boundary point k = (0.5, 0.5, 0) too."], "on_the_method": {"known_error": "We have no test on bands as narrow as its electrons' and holes', whose masses depend strongly on the functional, and whose real carriers often hop as small polarons."}}, "run_times": {"this_property": ["r²SCAN+rVV10 single point with band energies, 6 runs (58 atoms, 16 k-points): from 17 s (bands at 1 k-point) to 61 s (bands at 320 k-points) on 16 vCPUs (AMD EPYC), summing to 4.2 min.", "BoltzTraP2, band interpolation and Boltzmann transport (58 atoms, 9 bands, 579 irreducible k-points): 5 s on 4 vCPUs (Intel Xeon).", "Together these used 68 vCPU-minutes."]}}